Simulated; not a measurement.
{"formula": "Ti5NbO12", "space_group": "C2/m", "property": "orbital make-up of the electronic states", "method": {"name": "r²SCAN+U (U = 1.4 eV on Ti), with Löwdin's projections of the states", "program": "our DFT code", "known_error": "In our tests on eleven compounds of Cr to Ni, VASP's U, which acts on other orbitals than our DFT code's, gave the d states 1 to 9 points more of the valence edge, in one made the lowest empty state another band's, and moved the d states' centre up by up to 0.4 eV and the anion's p down by up to 0.6 in the five where those were compared, while another choice of orbitals often changes a share by 10 to 60% of itself."}, "notes": ["Our DFT code projects the states on free atoms' orbitals, made orthogonal by Löwdin's method, and our own script averages over energy, so counts and shares are approximate.", "A shell's centre is the mean energy of the middle 80% of its filled states, over all its element's atoms, and its marks are the means around their 10% and 90% points. Its count includes its share of the bonds, so a formally empty shell has one too.", "What a shell has below the lowest energy that is counted, as in the 2s bands of N, O and F, is left out, so its count can be short.", "Energies are from the Fermi level, and states are counted down to −12 eV. A shell may have gaps between its marks, so its centre is a mean and needn't be a level. Weight in a distant band can pull a mark far out, and the centre too.", "The U lowers the filled states of the shell that it acts on and raises the empty ones, so these figures depend on its size.", "Densities of states are of both spins, and are converged to about 5%, except beside narrow peaks and in dips. Those at the Fermi level are averaged over about 0.1 eV, so beside a steep edge they take in its tail.", "The rest of the states lies in shells that aren't named, such as most elements' outer s, or in no orbital, as between the atoms. Most metals' empty p shells aren't projected on, so their neighbours' counts and shares take in part of that weight.", "The remaining notes are on the crystal's structure and ground state.", "r²SCAN+U can choose the wrong magnetic order, or give one to a crystal that really has none."], "caution": "The crystal's structure or ground state is in some doubt; see the notes after the results.", "values": {"filled_shells": {"Ti 3d": {"electrons_per_atom": 1.9, "centre_eV": -5.92, "lower_mark_eV": -7.5, "upper_mark_eV": -2.4}, "Nb 4d": {"electrons_per_atom": 2.5, "centre_eV": -6.68, "lower_mark_eV": -8.0, "upper_mark_eV": -3.2}, "O 2p": {"electrons_per_atom": 4.9, "centre_eV": -5.37, "lower_mark_eV": -7.4, "upper_mark_eV": -3.6}}, "states_at_the_fermi_level_per_eV_per_atom": 0.29, "mean_states_per_eV_per_atom_in_ranges_from_the_fermi_level": {"−1.5 to 0 eV": 0.037, "−0.3 to 0 eV": 0.18, "0 to 0.3 eV": 0.35, "0 to 1.5 eV": 0.94}, "shares_at_the_fermi_level_percent": {"Ti 3d": 79, "Nb 4d": 14, "O 2p": 5, "the rest": 1}, "states_at_the_fermi_level_per_eV_per_atom_of_its_element": {"Ti 3d": 0.83, "Nb 4d": 0.76, "O 2p": 0.024}}, "structure": {"cell": {"a": 8.862, "b": 6.575, "c": 7.19, "beta": 112.95}, "sites": [["Ti", "2a", 0, 0, 0], ["Ti", "4i", 0.3374, 0, 0.3284], ["Ti", "4i", 0.3376, 0, 0.8375], ["Nb", "2c", 0, 0, 0.5], ["O", "4g", 0, 0.3057, 0], ["O", "4i", 0.102, 0, 0.2952], ["O", "4i", 0.2306, 0, 0.0346], ["O", "4i", 0.434, 0, 0.6285], ["O", "8j", 0.168, 0.196, 0.6678]], "relaxed_in": "r²SCAN+U (U = 1.4 eV on Ti)", "starting_structure": "a calculated one from the Materials Project"}, "ground_state": {"method": "r²SCAN+U", "program": "our DFT code", "energy_above_hull_meV_per_atom": 13, "magnetic_order": "ferromagnetic"}, "notes_on_the_results": {"notes": ["Within 1.5 eV of the Fermi level the density of states, per eV and atom and averaged over about 0.1 eV, is highest (1.42) at +1.30 eV. Unaveraged, it is under 0.002, as in a gap or a very light band, from about −2.58 to −0.33 eV.", "The remaining notes are on the crystal's structure and ground state.", "The electrons with a U may settle in several states, and this is the lowest that a search found in this cell.", "The ground state's Fermi level lies about 0.3 eV above a gap of about 2.3 eV, with 1 electron between them for every 18 atoms.", "The crystal comes out as a metal with its U, which suits insulators: a U favours moments, and an order of charges or orbitals that would open a gap can be missed."]}, "run_times": {"this_property": ["Our DFT code, r²SCAN+U single point with density of states (18 atoms, 294 k-points, 1,690-point k-mesh for the density of states, spin-polarised): 1.7 min on 16 vCPUs (AMD EPYC)."]}}